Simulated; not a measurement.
{"formula": "KGdTe4", "space_group": "P4/nbm", "property": "infrared spectrum", "method": {"name": "r²SCAN+rVV10, from the harmonic vibrations at Γ and the Born charges, with those charges from Berry phases, and with the electronic permittivity in PBEsol", "program": "dft", "known_error": "In our tests of r²SCAN on 200 measured infrared and Raman lines of 41 crystals, half of the frequencies were within 1.6% and nine in ten within 7%, soft ones worst, but no intensity was compared with a measurement; none of those tests was on a magnet."}, "notes": ["By symmetry, the optical modes are 2A1g + B1g + 2B2g + 5Eg, seen in Raman spectra alone; 3A2u + 4Eu, seen in infrared spectra alone; and A1u + 3A2g + 2B1u + B2u, seen in neither.", "Only a few kinds of bond are examined in naming a mode's motion, so it may also stretch others.", "The magnetic order has less symmetry than the atoms, and the modes are averaged over its domains, so any splitting that it causes is left out.", "The lines are at their harmonic, transverse frequencies. Stability away from Γ wasn't calculated. Intensities are areas, averaged over directions and for a mole of the formula as it's written. A relative one has the largest as 100, and is null where symmetry forbids the line. Brackets give the direction of the field that is absorbed. Only the main shares of the kinetic energy are given.", "The values leave out spin–orbit coupling.", "The remaining notes are on the crystal's structure and ground state.", "r²SCAN+rVV10 can choose the wrong magnetic order, or give one to a crystal that really has none."], "caution": "Some of these results are doubtful; see the notes after them.", "structure": {"origin_choice": 2, "cell": {"a": 6.85, "c": 8.642}, "sites": [["K", "2a", 0.25, 0.25, 0], ["Gd", "2b", 0.25, 0.25, 0.5], ["Te", "8m", 0.1056, 0.8944, 0.7147]], "relaxed_in": "r²SCAN+rVV10", "starting_structure": "a measured one from the Crystallography Open Database"}, "values": {"infrared_active_lines": 7, "strongest_line_cm-1": 126, "its_intensity_km_per_mol": 390, "total_intensity_km_per_mol": 542, "highest_polar_longitudinal_frequency_cm-1": 170, "lines": [{"frequency_cm-1": 40, "symmetry": "A2g", "relative_intensity": null, "raman_active": false, "kinetic_energy": "Te 70%, Gd 29%", "motion": "turns Te₂ groups"}, {"frequency_cm-1": 54, "symmetry": "Eg", "relative_intensity": null, "raman_active": true, "kinetic_energy": "Te 67%, Gd 27%"}, {"frequency_cm-1": 62, "symmetry": "Eg", "relative_intensity": null, "raman_active": true, "kinetic_energy": "Te 87%", "motion": "shifts Te₂ groups"}, {"frequency_cm-1": 73, "symmetry": "B2g", "relative_intensity": null, "raman_active": true, "kinetic_energy": "Te 100%", "motion": "shifts Te₂ groups"}, {"frequency_cm-1": 76, "symmetry": "B1u", "relative_intensity": null, "raman_active": false, "kinetic_energy": "Te 100%", "motion": "shifts Te₂ groups"}, {"frequency_cm-1": 79, "symmetry": "Eu (⊥ c)", "relative_intensity": 2, "raman_active": false, "kinetic_energy": "Te 71%, K 29%"}, {"frequency_cm-1": 85, "symmetry": "Eu (⊥ c)", "relative_intensity": 4, "raman_active": false, "kinetic_energy": "Te 89%"}, {"frequency_cm-1": 86, "symmetry": "Eg", "relative_intensity": null, "raman_active": true, "kinetic_energy": "Te 77%, K 16%", "motion": "shifts Te₂ groups"}, {"frequency_cm-1": 90, "symmetry": "A1u", "relative_intensity": null, "raman_active": false, "kinetic_energy": "Te 100%", "motion": "turns Te₂ groups"}, {"frequency_cm-1": 90, "symmetry": "A1g", "relative_intensity": null, "raman_active": true, "kinetic_energy": "Te 100%", "motion": "shifts Te₂ groups"}, {"frequency_cm-1": 94, "symmetry": "Eu (⊥ c)", "relative_intensity": 0, "raman_active": false, "kinetic_energy": "K 58%, Te 27%, Gd 15%"}, {"frequency_cm-1": 103, "symmetry": "A2g", "relative_intensity": null, "raman_active": false, "kinetic_energy": "Gd 60%, K 23%, Te 17%", "motion": "stretches Gd–Te"}, {"frequency_cm-1": 109, "symmetry": "B2u", "relative_intensity": null, "raman_active": false, "kinetic_energy": "Te 100%", "motion": "turns Te₂ groups"}, {"frequency_cm-1": 112, "symmetry": "Eg", "relative_intensity": null, "raman_active": true, "kinetic_energy": "K 59%, Te 29%"}, {"frequency_cm-1": 113, "symmetry": "B1g", "relative_intensity": null, "raman_active": true, "kinetic_energy": "Te 100%", "motion": "turns Te₂ groups"}, {"frequency_cm-1": 124, "symmetry": "Eg", "relative_intensity": null, "raman_active": true, "kinetic_energy": "Gd 53%, Te 40%", "motion": "stretches Gd–Te"}, {"frequency_cm-1": 126, "symmetry": "Eu (⊥ c)", "relative_intensity": 100, "raman_active": false, "kinetic_energy": "Gd 52%, Te 41%", "motion": "stretches Gd–Te"}, {"frequency_cm-1": 126, "symmetry": "A2u (∥ c)", "relative_intensity": 26, "raman_active": false, "kinetic_energy": "Gd 44%, Te 28%, K 28%", "motion": "stretches Gd–Te"}, {"frequency_cm-1": 137, "symmetry": "A2g", "relative_intensity": null, "raman_active": false, "kinetic_energy": "K 75%"}, {"frequency_cm-1": 139, "symmetry": "A2u (∥ c)", "relative_intensity": 7, "raman_active": false, "kinetic_energy": "K 60%, Gd 24%, Te 15%"}, {"frequency_cm-1": 168, "symmetry": "A1g", "relative_intensity": null, "raman_active": true, "kinetic_energy": "Te 100%", "motion": "stretches Te–Te"}, {"frequency_cm-1": 170, "symmetry": "A2u (∥ c)", "relative_intensity": 0, "raman_active": false, "kinetic_energy": "Te 84%", "motion": "stretches Te–Te"}, {"frequency_cm-1": 179, "symmetry": "B1u", "relative_intensity": null, "raman_active": false, "kinetic_energy": "Te 100%", "motion": "stretches Te–Te"}, {"frequency_cm-1": 181, "symmetry": "B2g", "relative_intensity": null, "raman_active": true, "kinetic_energy": "Te 100%", "motion": "stretches Te–Te"}]}, "ground_state": {"method": "r²SCAN+rVV10", "program": "dft", "energy_above_hull_meV_per_atom": 0, "magnetic_order": "antiferromagnetic"}, "notes_on_the_results": {"notes": ["HSE06 gave no electronic permittivity. The response to a field didn't converge with the k-points of our usual mesh, and no finer one was run. So PBEsol stood in for HSE06. In our tests PBEsol+U's value was 8 to 34% above HSE06's in seven magnets, and 81% in one with a narrow gap, so it doesn't compare well with another crystal's in HSE06.", "The Born charges, as means over directions and each element's atoms, are 1.36 for K, 2.96 for Gd and −1.08 for Te. A line's dipole needn't follow from the mean Born charges, since their principal values run from 1.09 to 1.91 for K, from 1.53 to 3.67 for Gd and from −2.38 to 0.12 for Te.", "The remaining notes are on the crystal's structure and ground state.", "In r²SCAN+rVV10, a gap as narrow as this crystal's is often half the real one, or less."]}, "run_times": {"this_property": ["r²SCAN+rVV10 finite-difference Γ-point phonons with their ground state (24 atoms, 75 k-points, spin-polarised): 21 min on 16 vCPUs (AMD EPYC).", "r²SCAN+rVV10 single point with Berry-phase polarisation, 13 runs (24 atoms, 4×4×4 k-mesh, spin-polarised): 42 s to 2.3 min each on 16 vCPUs (AMD EPYC), summing to 24 min.", "HSE06 single point (24 atoms, 16 k-points, spin-polarised): 2.4 min on 16 vCPUs (AMD EPYC).", "HSE06 DFPT permittivity and Born charges with their ground state (24 atoms, 16 k-points, spin-polarised): 4.6 h on 32 vCPUs (AMD EPYC).", "PBEsol single point (24 atoms, 16 k-points, spin-polarised): 22 s on 4 vCPUs (AMD EPYC).", "PBEsol single point (24 atoms, 75 k-points, spin-polarised): 21 s on 16 vCPUs (AMD EPYC).", "PBEsol single point with band energies, 3 runs (24 atoms, 75 k-points, spin-polarised): from 32 s (bands at 11 k-points) to 58 s (bands at 46 k-points) on 16 vCPUs (AMD EPYC), summing to 2.2 min.", "PBEsol DFPT permittivity and Born charges with their ground state (24 atoms, 75 k-points, further k-points of its own for the field's response, spin-polarised): 8.7 min on 16 vCPUs (AMD EPYC).", "Together these used 161 vCPU-hours."]}}